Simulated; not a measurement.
{"formula": "ScZr5Ga3", "space_group": "P6_3/mcm", "property": "Bader charges", "method": {"name": "r²SCAN, with Bader's analysis of the density", "program": "our DFT code", "known_error": "In our tests on over 100 crystals, our DFT code's and VASP's mean charges of an element differed by 0.01 e in the median, and by about 0.3 e at most, in perchlorates, where our DFT code's match a calculation with all the electrons."}, "notes": ["Sites are numbered by element in the order of the structure's list, and are given only where an element's atoms differ by 0.05 e or more.", "A Bader charge is not an oxidation state: in a salt it's usually smaller, and in an alloy it also counts how the atoms share the space.", "Our own script averages the atoms' charges, and gives any maximum of the density on a bond between two like atoms of a non-metal or metalloid to those atoms.", "Electrons between the atoms, as in an electride, count as an atom's unless the density has a maximum there.", "The remaining notes are on the crystal's structure and ground state.", "r²SCAN can give a metal moments that are too large, or that the real one lacks, and can choose the wrong order."], "values": {"mean_charges_e": {"Sc": 1.14, "Zr": 0.79, "Ga": -1.7}, "charges_of_unlike_sites_e": {"Zr1": 0.65, "Zr2": 0.89}, "mean_basin_volumes_Å3": {"Sc": 13.5, "Zr": 18.2, "Ga": 25.1}}, "structure": {"cell": {"a": 8.417, "c": 5.869}, "sites": [["Sc", "2b", 0, 0, 0], ["Zr", "4d", "1/3", "2/3", 0], ["Zr", "6g", 0.3337, 0, 0.25], ["Ga", "6g", 0.6656, 0, 0.25]], "relaxed_in": "r²SCAN", "starting_structure": "a calculated one from the Alexandria database"}, "ground_state": {"method": "r²SCAN", "program": "our DFT code", "energy_above_hull_meV_per_atom": 43, "magnetic_order": "ferromagnetic"}, "run_times": {"this_property": ["Our DFT code, r²SCAN single point with Bader charges (18 atoms, 432 k-points, spin-polarised): 45 s on 16 vCPUs (AMD EPYC)."]}}